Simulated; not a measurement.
{"formula": "La2CrO2Se2", "space_group": "P-1", "property": "dielectric response", "method": {"name": "r²SCAN finite displacements for the vibrations and the Born charges, by forces and Berry phases, and HSE06 perturbation theory for the electronic permittivity, at 0 K, in its magnetic order", "program": "dft", "known_error": "In our tests of this method on magnetic insulators in which HSE06 gave a value, most of them with a U, the electronic permittivity was typically 5% from the measured one (12 crystals, whose mean errors reached 10%), and the static one typically 7% (15, many measured at room temperature, whose mean errors reached 21%)."}, "notes": ["Perturbation theory here doesn't take r²SCAN with spin, so the electronic permittivity is HSE06's, on the same structure.", "The indices and the reflectance, at normal incidence, hold well below the gap and above the vibrations, and the polarisability is by Clausius and Mossotti's relation. A single permittivity is a mean over directions, and the single index and the reflectance follow from the mean electronic permittivity. The principal indices are listed lowest first, and the birefringence is their spread.", "Tensors have x along a and y in the plane of a and b, and a Born tensor is that of the atom at its site's listed position, with a row for each direction of the field.", "The listed frequencies are harmonic, at Γ and transverse, with each degenerate set given once. Stability away from Γ wasn't calculated.", "The remaining notes are on the crystal's structure and ground state.", "r²SCAN can choose the wrong magnetic order, or give one to a crystal that really has none.", "r²SCAN puts the magnetic metals Cr, Fe and Co too low in energy beside many of their compounds, so this crystal's energy above the hull may be too high."], "caution": "Some of these results are doubtful; see the notes after them.", "structure": {"cell": {"a": 3.992, "b": 6.1, "c": 6.68, "alpha": 68.43, "beta": 74.63, "gamma": 71.09}, "sites": [["La", "2i", 0.2061, 0.3548, 0.2552], ["Cr", "1a", 0, 0, 0], ["O", "2i", 0.1905, 0.691, 0.9206], ["Se", "2i", 0.4042, 0.7988, 0.3146]], "relaxed_in": "r²SCAN", "starting_structure": "a calculated one from the Open Quantum Materials Database"}, "values": {"static_permittivity": 20.4, "electronic_permittivity": 6.26, "ionic_permittivity": 14.2, "refractive_index": 2.5, "principal_refractive_indices": [2.369, 2.537, 2.596], "birefringence": 0.227, "reflectance_below_the_gap": 0.184, "electronic_polarisability_Å3_per_formula_unit": 21.5, "static_permittivity_tensor": [[24.9, 1.1, -2.8], [1.1, 15.8, -1.6], [-2.8, -1.6, 20.5]], "electronic_permittivity_tensor": [[6.63, 0.17, -0.05], [0.17, 5.96, -0.44], [-0.05, -0.44, 6.2]], "born_charges_e": [{"site": "La", "mean": 4.45, "tensor": [[4.79, 0.23, 0.06], [0.19, 4.29, -0.08], [-0.03, -0.13, 4.27]]}, {"site": "Cr", "mean": 1.94, "tensor": [[1.91, 0.04, 0.37], [-0.03, 2.03, -0.03], [0.25, 0.04, 1.9]]}, {"site": "O", "mean": -2.88, "tensor": [[-3.1, -0.03, -0.05], [-0.03, -2.82, -0.17], [-0.03, -0.2, -2.73]]}, {"site": "Se", "mean": -2.54, "tensor": [[-2.64, -0.23, -0.19], [-0.15, -2.49, 0.27], [-0.07, 0.31, -2.49]]}], "infrared_active_frequencies_cm-1": [86, 106, 118, 138, 183, 233, 339, 381, 466], "permittivity_that_each_adds": [5.15, 2.36, 1.27, 1.96, 0.35, 0.31, 1.37, 0.78, 0.6], "other_optical_frequencies_cm-1": [71, 98, 103, 130, 160, 173, 329, 383, 501], "highest_polar_longitudinal_frequency_cm-1": 542}, "ground_state": {"method": "r²SCAN", "program": "dft", "energy_above_hull_meV_per_atom": 7, "magnetic_order": "antiferromagnetic"}, "notes_on_the_results": {"notes": ["Of the 14.2 that the ions add to the mean permittivity, 5.15 comes from the vibration at 86 cm⁻¹ (kinetic energy 67% Se, 19% La and 13% Cr), 2.36 from that at 106 cm⁻¹ (39% Se, 34% La and 26% Cr) and 1.96 from that at 138 cm⁻¹ (57% Se and 33% La). The polar vibrations' mean frequency, weighted by what each adds and taken over inverse squares, is 111 cm⁻¹.", "The lowest optical vibration's kinetic energy is 94% Se, and the highest one's 99% O.", "Where the gap without exact exchange is narrow or closed, as it is here, HSE06's electronic permittivity can be far off.", "The structure's symmetry forbids piezoelectricity.", "For comparison, the crystal was relaxed again and calculated wholly in PBEsol, with a U of 2.8 eV on Cr. Its volume there is 2.8% smaller. Its gap on the k-mesh is then 1.15 eV. That gives a mean electronic permittivity of 7.76 and a static one of 21.1, with the lowest vibration at 68 cm⁻¹. That relaxation, and any run in PBEsol with phonons or Berry phases, count in this record's times, but not in its values.", "The remaining notes are on the crystal's structure and ground state.", "The crystal's relaxation began in space group C2/m with 7 atoms in the primitive cell, and didn't keep that symmetry.", "The pattern of the opposed spins is in doubt, since the order that was lowest in rougher runs seems to lack a change of structure by which the ground state gained.", "Without a U, the gap in r²SCAN of a compound with moments on an open d shell can be several times too narrow."]}, "run_times": {"this_property": ["r²SCAN finite-difference Γ-point phonons with their ground state (14 atoms, 96 k-points, spin-polarised): 12 min on 16 vCPUs (Intel Xeon).", "r²SCAN single point with Berry-phase polarisation, 22 runs (14 atoms, 180 k-points, spin-polarised): 26 s to 2.1 min each on 16 vCPUs (Intel Xeon), summing to 30 min.", "HSE06 single point (14 atoms, 36 k-points, spin-polarised): 50 s on 16 vCPUs (Intel Xeon).", "HSE06 DFPT permittivity and Born charges with their ground state (14 atoms, 36 k-points, further k-points of its own for the field's response, spin-polarised): 17 min on 32 vCPUs (Intel Xeon).", "PBEsol+U single point, 4 runs (14 atoms, spin-polarised): from 15 s (3×3×3 k-mesh, light settings) to 27 s (36 k-points) on 4 vCPUs (Intel Xeon), summing to 77 s.", "PBEsol+U single point (14 atoms, 175 k-points, spin-polarised): 12 s on 16 vCPUs (AMD EPYC).", "PBEsol+U search for the lowest filling of the orbitals, 2 runs (14 atoms, 12 k-points, spin-polarised, light settings): 9 to 63 s each on 4 vCPUs (Intel Xeon).", "PBEsol+U relaxation (14 atoms, 36 k-points, spin-polarised, 6 steps): 23 s on 16 vCPUs (Intel Xeon).", "PBEsol+U single point with band energies, 3 runs (14 atoms, 175 k-points, spin-polarised): from 12 s (bands at 30 k-points) to 52 s (bands at 156 k-points) on 16 vCPUs, summing to 1.9 min.", "PBEsol+U DFPT Γ-point phonons, permittivity and Born charges with their ground state (14 atoms, 100 k-points, further k-points of its own for the field's response, spin-polarised): 3.5 min on 16 vCPUs (Intel Xeon).", "Together these used 22 vCPU-hours."]}}